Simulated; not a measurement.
{"material": "amorphous SiO₂/largely crystalline HfO₂ with an oxide layer of 75% Ge and 25% Ce", "family": "dipole layers between amorphous silica and largely crystalline hafnia", "design": {"dopant": "Ge", "codopant": "Ce", "share": 25}, "added_cations_1e14_per_cm2": {"Ce": 1.81, "Ge": 5.44}, "method": "Learned potentials made this structure. NEP89 quenched the two films, and PET-MAD relaxed them, and then, with every mass set to 25 u, melted the middle of the stack at 5000 K, held it at 3200 K for 4.5 ps, cooled it to 1400 K in 9 ps and then to 100 K, and relaxed it. r²SCAN at 500 eV (PAW, Γ point, dipole correction) then relaxed it for up to 12 steps, towards 0.12 eV/Å. Atoms tagged 0 stayed where the potentials put them, and those tagged 2 moved as one body. The undoped stacks' and crystalline oxides' values were calculated beforehand in the DFT code, with the same PAW files. A threshold shift is the vacuum step of a blank, which is the same stack with a layer of HfO₂, less this stack's.", "check_against_measurements": "This method missed its check: for six elements, differences between mean shifts were 0.32 V off, where 0.25 was allowed and predicting no change gives 0.44. That supports a large change's direction, and not its size. The other quantities are unchecked. No measured shift was compared for Ce. No measured shift was compared for Ge.", "limits": "There is no silicon channel, gate metal or fixed charge, and the layer was put at the interface by hand. The potentials have no explicit long-range electrostatics. PET-MAD's energies favour large dipoles more than r²SCAN's do, so it probably exaggerates differences between layers. The slab's free faces can set its gap. The melt's height is fixed by an assumed volume for each oxide, which the added thickness mostly repeats.", "note": "This is one small glass. Its step scatters from glass to glass by 0.6 to 1.2 V, depending on the layer, so only the mean of many is a prediction. A state's shares are as the DFT code divides it among the atoms, and another division would give other shares.", "zero_of_the_shifts": "The blank only adds HfO₂ to HfO₂, which should shift nothing, yet its vacuum step lies 0.26 ± 0.05 V from that of the stack with no layer, for an unknown cause. So the zero of these shifts is unsure by about that much, and those from the blank were mostly more negative than the measured ones.", "threshold_shift_of_all_cells_V": {"mean": -0.281, "standard_error": 0.07, "cells": 121, "mean_from_the_stack_with_no_layer": -0.006}, "r2SCAN": {"vacuum_step_hafnia_less_silica_eV": -1.711, "slab_gap_eV": 1.923, "highest_filled_state_shares": {"O": 0.95, "Si": 0.0, "Hf": 0.04, "Ge": 0.0, "Ce": 0.0}, "lowest_empty_state_shares": {"O": 0.04, "Si": 0.0, "Hf": 0.0, "Ge": 0.0, "Ce": 0.96}, "threshold_shift_V": 0.704, "largest_force_left_eV_per_angstrom": 0.077, "dopants": {"Ce": {"effective_coordination_number": 5.34, "oxygen_bond_angstrom": 2.237, "share_of_its_oxygens_on_Si": 0.1, "share_of_its_oxygens_on_Hf": 0.8}, "Ge": {"effective_coordination_number": 4.22, "oxygen_bond_angstrom": 1.783, "share_of_its_oxygens_on_Si": 0.26, "share_of_its_oxygens_on_Hf": 0.42}}, "Si_O_Si_bridges": 45, "oxygens_on_one_Si": 6, "O_O_bonds": 0}, "structure_from_the_learned_potentials": {"cell_angstrom": [10.5, 10.5, 29.0], "elements": "O Si O Si O O O O O O Si O Si O O O O Si O Si O O O Si O O Si O O O O Si Si Si O O Si O Si O O O O O O O Si Si Si O Si O Si Si O Si O O O O Si O Si Si O O O O O O Si O O Hf O O Hf Hf Hf Hf O Hf O O Hf O Hf Hf Hf Hf O Hf O O O Hf O O Hf Hf O O O O O O O O O O O Hf Hf O O O O O Hf O Hf Hf O Hf Hf O O O Hf O O O O O O O Hf O O O O O O O O Ge O O Ce Ge O Ce O O O O O O Ge O O O Ge Ge O O Ge O", "tags": "011100111010010010100100011001100000111000110001110100000111101111111011211212222112122221111221122112222122121211212221211211122221121111121211111111111111111111111111", "positions_angstrom": [[3.092, 1.121, 7.481], [10.018, 8.647, 11.479], [5.28, 5.373, 9.717], [7.479, 10.188, 10.615], [2.183, 6.984, 5.69], [3.866, 6.94, 7.731], [1.792, 2.284, 9.37], [10.213, 7.762, 10.128], [0.497, 6.371, 14.763], [9.058, 6.115, 8.399], [2.19, 9.951, 10.952], [5.565, 9.463, 7.323], [1.804, 0.98, 8.447], [0.42, 5.198, 9.987], [3.583, 2.873, 5.667], [0.832, 9.074, 6.329], [9.246, 3.29, 10.525], [8.568, 6.41, 6.889], [1.959, 10.132, 9.344], [7.041, 9.083, 7.884], [3.903, 4.361, 7.964], [9.914, 7.632, 12.736], [1.005, 6.893, 8.002], [4.42, 4.039, 6.45], [9.868, 6.897, 6.0], [5.833, 4.327, 12.069], [9.941, 6.702, 16.015], [9.535, 0.22, 5.32], [8.294, 2.97, 7.95], [1.334, 3.262, 11.598], [4.744, 10.289, 14.21], [8.001, 0.454, 5.853], [0.483, 0.132, 6.055], [3.167, 1.306, 5.876], [6.786, 10.088, 5.115], [8.024, 4.979, 6.266], [3.059, 7.008, 11.5], [9.681, 2.376, 14.827], [5.41, 5.521, 13.065], [7.524, 7.674, 7.131], [7.779, 2.079, 5.675], [0.487, 0.898, 7.502], [7.06, 9.087, 9.48], [10.183, 4.997, 12.501], [7.997, 10.326, 7.382], [5.934, 3.531, 6.657], [3.774, 6.914, 6.086], [8.076, 2.633, 9.564], [2.509, 2.43, 10.824], [5.079, 7.058, 17.98], [7.532, 3.424, 6.598], [4.365, 6.548, 12.343], [3.947, 5.738, 8.837], [5.308, 9.598, 5.726], [4.627, 8.132, 5.375], [0.841, 7.464, 6.478], [4.285, 0.281, 5.308], [8.018, 1.046, 9.907], [10.437, 1.382, 20.07], [8.711, 9.55, 11.42], [0.013, 4.135, 11.145], [4.343, 5.45, 5.622], [10.439, 6.49, 9.16], [5.384, 3.976, 10.567], [6.569, 3.118, 9.915], [0.764, 9.66, 11.653], [3.933, 3.206, 10.694], [2.958, 6.244, 10.053], [6.761, 6.231, 13.522], [1.712, 0.873, 5.244], [0.337, 6.358, 13.124], [6.213, 10.353, 11.621], [3.748, 3.117, 21.878], [6.596, 8.345, 18.522], [0.164, 3.114, 18.244], [8.949, 8.364, 23.832], [3.274, 0.321, 15.466], [10.246, 3.112, 23.461], [2.334, 8.365, 22.36], [4.998, 3.113, 23.462], [6.469, 10.113, 22.07], [6.701, 1.345, 18.506], [7.707, 0.907, 16.488], [8.998, 6.612, 21.875], [9.464, 10.062, 19.84], [8.948, 1.366, 23.832], [10.245, 6.612, 23.46], [10.247, 10.112, 23.461], [7.583, 1.363, 22.357], [1.322, 4.776, 18.551], [10.374, 8.173, 19.627], [4.066, 3.084, 19.763], [1.499, 1.36, 16.445], [8.998, 10.112, 21.875], [3.7, 8.366, 23.836], [6.563, 4.723, 18.384], [2.58, 6.434, 18.064], [3.699, 4.87, 23.837], [2.333, 4.866, 22.361], [3.927, 6.704, 19.727], [1.778, 0.555, 14.156], [0.89, 4.863, 23.883], [3.699, 1.366, 23.835], [8.949, 4.865, 23.833], [1.22, 6.615, 22.072], [5.256, 4.865, 16.72], [8.999, 3.113, 21.874], [6.142, 8.362, 23.881], [0.239, 10.312, 18.194], [6.471, 3.112, 22.072], [2.662, 1.412, 20.229], [4.997, 10.112, 23.462], [1.417, 1.498, 18.549], [7.868, 8.338, 20.235], [6.141, 1.363, 23.883], [5.189, 8.366, 20.066], [1.22, 3.113, 22.073], [1.22, 10.115, 22.072], [7.584, 4.863, 22.357], [7.919, 1.289, 20.139], [2.332, 1.364, 22.361], [9.084, 6.576, 19.783], [7.914, 3.163, 18.263], [7.583, 8.364, 22.358], [4.116, 10.15, 19.759], [2.588, 4.946, 20.228], [5.465, 2.893, 18.231], [3.748, 10.114, 21.877], [4.996, 6.612, 23.461], [6.469, 6.613, 22.07], [3.749, 6.616, 21.877], [7.831, 4.811, 20.236], [8.225, 9.866, 18.264], [0.891, 8.363, 23.885], [4.252, 2.136, 15.64], [2.685, 3.223, 18.295], [9.266, 3.12, 19.758], [5.118, 4.942, 19.766], [10.366, 4.977, 19.934], [0.891, 1.362, 23.885], [2.646, 8.399, 20.064], [6.141, 4.862, 23.883], [6.96, 3.35, 15.33], [5.603, 10.13, 18.221], [7.295, 8.583, 16.371], [6.285, 10.257, 13.387], [5.212, 1.338, 20.075], [7.691, 6.513, 18.307], [3.857, 6.69, 16.096], [7.964, 1.933, 15.054], [5.361, 7.519, 15.205], [1.477, 8.592, 17.976], [9.706, 10.27, 15.196], [3.104, 8.629, 11.25], [4.558, 4.778, 14.298], [2.822, 8.758, 16.111], [2.894, 10.443, 18.139], [7.336, 8.909, 13.773], [8.682, 9.681, 16.502], [1.799, 6.594, 12.444], [0.017, 5.889, 17.312], [2.763, 0.92, 11.42], [7.116, 7.478, 14.778], [5.212, 3.569, 15.503], [9.996, 8.245, 16.627], [7.278, 1.197, 13.641], [0.383, 1.083, 15.103], [8.473, 6.462, 15.394]]}, "structure_after_r2SCAN": {"cell_angstrom": [10.5, 10.5, 29.0], "elements": "O Si O Si O O O O O O Si O Si O O O O Si O Si O O O Si O O Si O O O O Si Si Si O O Si O Si O O O O O O O Si Si Si O Si O Si Si O Si O O O O Si O Si Si O O O O O O Si O O Hf O O Hf Hf Hf Hf O Hf O O Hf O Hf Hf Hf Hf O Hf O O O Hf O O Hf Hf O O O O O O O O O O O Hf Hf O O O O O Hf O Hf Hf O Hf Hf O O O Hf O O O O O O O Hf O O O O O O O O Ge O O Ce Ge O Ce O O O O O O Ge O O O Ge Ge O O Ge O", "tags": "011100111010010010100100011001100000111000110001110100000111101111111011211212222112122221111221122112222122121211212221211211122221121111121211111111111111111111111111", "positions_angstrom": [[3.092, 1.121, 7.481], [10.05, 8.686, 11.458], [5.304, 5.401, 9.682], [7.51, 10.221, 10.566], [2.183, 6.984, 5.69], [3.866, 6.94, 7.731], [1.805, 2.299, 9.356], [10.257, 7.764, 10.137], [0.535, 6.454, 14.753], [9.058, 6.115, 8.399], [2.204, 9.991, 10.932], [5.565, 9.463, 7.323], [1.804, 0.98, 8.447], [0.44, 5.2, 9.967], [3.583, 2.873, 5.667], [0.832, 9.074, 6.329], [9.252, 3.322, 10.538], [8.568, 6.41, 6.889], [1.937, 10.135, 9.334], [7.041, 9.083, 7.884], [3.903, 4.361, 7.964], [9.948, 7.688, 12.734], [1.005, 6.893, 8.002], [4.42, 4.039, 6.45], [9.868, 6.897, 6.0], [5.884, 4.423, 12.026], [9.957, 6.938, 15.929], [9.535, 0.22, 5.32], [8.294, 2.97, 7.95], [1.35, 3.28, 11.588], [4.86, 10.525, 14.181], [8.001, 0.454, 5.853], [0.483, 0.132, 6.055], [3.167, 1.306, 5.876], [6.786, 10.088, 5.115], [8.024, 4.979, 6.266], [3.088, 7.068, 11.457], [9.761, 2.643, 14.576], [5.512, 5.69, 12.942], [7.524, 7.674, 7.131], [7.779, 2.079, 5.675], [0.487, 0.898, 7.502], [7.067, 9.089, 9.475], [10.237, 5.057, 12.486], [7.997, 10.326, 7.382], [5.934, 3.531, 6.657], [3.774, 6.914, 6.086], [8.092, 2.658, 9.562], [2.532, 2.464, 10.801], [5.129, 7.446, 17.711], [7.532, 3.424, 6.598], [4.448, 6.69, 12.237], [3.947, 5.738, 8.837], [5.308, 9.598, 5.726], [4.627, 8.132, 5.375], [0.841, 7.464, 6.478], [4.285, 0.281, 5.308], [8.06, 1.07, 9.864], [10.608, 1.67, 19.835], [8.753, 9.588, 11.351], [0.033, 4.16, 11.138], [4.343, 5.45, 5.622], [10.441, 6.495, 9.156], [5.41, 4.013, 10.546], [6.58, 3.128, 9.912], [0.794, 9.697, 11.66], [3.951, 3.259, 10.691], [2.963, 6.243, 10.053], [6.874, 6.423, 13.34], [1.712, 0.873, 5.244], [0.384, 6.419, 13.103], [6.232, 10.439, 11.543], [3.929, 3.403, 21.626], [6.737, 8.63, 18.296], [0.319, 3.422, 18.022], [9.13, 8.649, 23.581], [3.366, 0.59, 15.397], [10.426, 3.398, 23.209], [2.515, 8.651, 22.108], [5.178, 3.399, 23.211], [6.65, 10.399, 21.819], [6.867, 1.614, 18.274], [7.766, 1.159, 16.229], [9.179, 6.898, 21.623], [9.624, 10.335, 19.596], [9.129, 1.651, 23.581], [10.426, 6.898, 23.209], [10.428, 10.398, 23.21], [7.763, 1.649, 22.105], [1.46, 5.062, 18.39], [10.542, 8.446, 19.404], [4.24, 3.374, 19.51], [1.549, 1.708, 16.234], [9.178, 10.397, 21.624], [3.88, 8.652, 23.584], [6.766, 4.973, 18.161], [2.672, 6.694, 17.812], [3.88, 5.155, 23.585], [2.514, 5.152, 22.109], [4.082, 6.999, 19.47], [1.909, 0.797, 14.012], [1.07, 5.149, 23.631], [3.88, 1.652, 23.584], [9.13, 5.15, 23.582], [1.401, 6.901, 21.82], [5.415, 5.179, 16.555], [9.18, 3.399, 21.623], [6.323, 8.648, 23.629], [0.429, 10.579, 18.003], [6.652, 3.398, 21.82], [2.841, 1.658, 19.963], [5.178, 10.398, 23.21], [1.566, 1.793, 18.302], [8.052, 8.622, 19.981], [6.322, 1.648, 23.632], [5.348, 8.645, 19.85], [1.401, 3.399, 21.822], [1.401, 10.401, 21.821], [7.764, 5.149, 22.106], [8.09, 1.56, 19.902], [2.513, 1.65, 22.11], [9.265, 6.845, 19.504], [8.092, 3.412, 18.019], [7.763, 8.649, 22.106], [4.266, 10.447, 19.479], [2.764, 5.243, 19.993], [5.63, 3.166, 17.978], [3.929, 10.4, 21.626], [5.177, 6.898, 23.209], [6.65, 6.898, 21.819], [3.93, 6.902, 21.625], [8.002, 5.08, 19.976], [8.381, 10.165, 18.014], [1.072, 8.649, 23.633], [4.334, 2.421, 15.511], [2.837, 3.528, 18.079], [9.434, 3.386, 19.531], [5.279, 5.245, 19.494], [10.54, 5.234, 19.793], [1.072, 1.648, 23.633], [2.807, 8.717, 19.756], [6.322, 5.148, 23.631], [7.06, 3.624, 15.14], [5.757, 10.412, 18.001], [7.364, 8.828, 16.184], [6.357, 10.47, 13.298], [5.382, 1.625, 19.827], [7.78, 6.795, 18.097], [3.966, 6.93, 15.868], [8.046, 2.206, 14.812], [5.444, 7.766, 14.933], [1.585, 8.83, 17.723], [9.816, 10.55, 14.987], [3.123, 8.677, 11.202], [4.644, 5.02, 14.199], [2.865, 8.966, 15.909], [3.104, 10.8, 17.753], [7.472, 9.155, 13.662], [8.742, 9.947, 16.235], [1.864, 6.656, 12.458], [-0.022, 6.253, 17.339], [2.808, 0.951, 11.368], [7.205, 7.686, 14.588], [5.323, 3.824, 15.393], [10.055, 8.516, 16.395], [7.336, 1.438, 13.43], [0.483, 1.368, 14.873], [8.5, 6.654, 15.302]]}, "run_times": ["melt and quench of 2 cells with the learned potential PET-MAD, 64 runs (168 atoms): 2,099 to 6,248 s each on 4 vCPUs (AMD EPYC, Intel Xeon).", "r²SCAN relaxation, 127 runs (168 atoms): 336 to 10,335 s each on 16 vCPUs (AMD EPYC, Intel Xeon).", "HSE06 single point, 4 runs (168 atoms): 605 to 1,280 s each on 16 vCPUs (AMD EPYC, Intel Xeon)."]}